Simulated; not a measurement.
{"formula": "Sr2NiRuO6", "space_group": "Fm-3m", "property": "magnetic ground state among collinear orders", "method": {"name": "r²SCAN+U (U = 2.4 eV on Ni)", "program": "dft", "known_error": "On oxides and halides with a U in our tests, it told rightly whether a magnet has a net moment or is an antiferromagnet in 158 of 184, missed measured ordered moments by 0.3 μB on average, and gave an order to 10 of 11 that really have none. Its competing phases and elements may have used any of our builds. Put on one zero, their energies agreed within 0.13 meV per atom in nine of ten, but about one magnetic run in fifty ended in another state."}, "notes": ["The moments are spins alone, and a site's is that within a sphere whose radius is about 0.4 of its atom's shortest bond. That holds only a third to three quarters of a 4d or 5d ion's spin.", "The polarisation is averaged over about 0.1 eV."], "caution": "Some of these results are doubtful; see the notes after them.", "structure": {"cell": {"a": 7.836}, "sites": [["Sr", "8c", 0.25, 0.25, 0.25], ["Ni", "4a", 0, 0, 0], ["Ru", "4b", 0.5, 0.5, 0.5], ["O", "24e", 0.2568, 0, 0]], "relaxed_in": "r²SCAN+U (U = 2.4 eV on Ni)", "starting_structure": "a calculated one from the Materials Project"}, "values": {"magnetic_order": "ferromagnetic", "kind_of_order_is_decided_in_this_method": true, "net_moment_μB_per_formula_unit": 4.0, "magnetisation_T": 0.39, "site_moments_μB": {"Ni": 1.73, "Ru": 1.11, "O": 0.1}, "spin_polarisation_at_fermi_level_percent": 100, "whole_band_gap_of_the_insulating_spin_eV": 1.37, "list_of_orders": [{"order": "parallel spins", "energy_meV_per_magnetic_atom": 0}, {"order": "spins opposed in 1/4 of the Ni–Ru pairs at 3.92 Å", "energy_meV_per_magnetic_atom": 14.8}, {"order": "spins opposed in 1/6 of the Ni–Ru pairs at 3.92 Å", "energy_meV_per_magnetic_atom": 18.0}, {"order": "spins opposed in 1/3 of the Ni–Ru pairs at 3.92 Å", "energy_meV_per_magnetic_atom": 40}, {"order": "Ni opposed to Ru (spins opposed in all of the Ni–Ru pairs at 3.92 Å)", "energy_meV_per_magnetic_atom": 69}]}, "ground_state": {"method": "r²SCAN+U", "program": "dft", "energy_above_hull_meV_per_atom": 12}, "notes_on_the_results": {"notes": ["By their coarse meshes of k-points, the list's energies can be several meV off.", "The pairs that O bridges at over 140° are Ni–O–Ru at 3.92 Å (180°).", "This is the lowest state found from 16 collinear starts. The list's distances and energies, per Ni or Ru atom, are from rougher runs with fewer k-points, on the structure relaxed from parallel spins. With the two compared states relaxed and with the full k-points, the best other state of short period (spins opposed in 1/3 of the pairs at 3.92 Å) lies 40 meV per Ni or Ru atom higher. An order that turns over less often, as with two layers up and two down, or unevenly, as with one spin in four, lies closer to parallel spins, at +15.0 meV per Ni or Ru atom with the full k-points, but isn't counted as the best other state. At least one more order whose period is longer than the shortest in its direction lies closer too, and isn't counted either. The list leaves out further states, from +42 up.", "The Ru ions lie on a symmetry axis and, by a rough count from the net moment, may have their d level partly filled. Uniform strains that split it led to no clearly lower state, but no run started from a Jahn–Teller distortion that alternates from ion to ion. So r²SCAN+U could have missed a gap that needs such a distortion, or an order of the orbitals or charges.", "The electrons with a U may settle in several states, and this is the lowest that a search found in this cell.", "It is a half-metal, with its gap in the minority spin.", "The crystal comes out as a metal with its U, which suits insulators: a U favours moments, and an order of charges or orbitals that would open a gap can be missed.", "The ground state leaves out spin–orbit coupling, which is strong on Ru, and can change or remove the moments, and with them the order and any gap."]}}